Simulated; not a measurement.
{"formula": "Ca2Mo3O8", "space_group": "P-1", "property": "lattice thermal conductivity", "of": {"temperature_K": 600}, "method": {"name": "the phonons' Boltzmann equation with three-phonon, four-phonon and isotope scattering but none by spins, and wave-like tunnelling between branches, on forces from r²SCAN+U", "program": "The DFT code, phono3py 4.13 and FourPhonon 1.3, with our own scripts for the force constants", "known_error": "In our test of r²SCAN near 300 K on 44 crystals that are bonded in three dimensions, it lay typically 13% above single crystals' measured values and 50% above polycrystals', and one in ten was off by a factor of 2. None of those was a metal or a magnet, or held hydrogen."}, "notes": ["The crystal is taken as perfectly ordered, and any mixing of its elements on one kind of site, as in a solid solution, would usually lower the conductivity, and greatly if their masses differ widely.", "The conductivity is a mean over directions, for the perfect lattice as it is at 0 K, whether or not that survives to this temperature.", "The force constants were fitted to the forces in 142 randomly displaced supercells, with Born charges found by perturbation theory with PBEsol+U, on the crystal as relaxed in that, with a U of 4.38 eV on Mo.", "The forces are those of the ferrimagnetic state that was calculated, at 0 K. Heat that the spins carry is left out, and so is their scattering of phonons. That scattering would lower the lattice's part, above all where the spins are disordered. In our test at 300 K, MnF₂, MnO and MnTe, and NiO and Fe₂O₃ with a U, came out at 0.7 to 1.4 times their measured conductivities, but Cr₂O₃ at 3.4 times.", "The strongest bonds set the cubic forces' share, which says little of a loosely held atom.", "The carriers' medians are weighted by the heat that each mode carries, and that of the free path needn't be the product of the other two. These medians follow whichever modes still carry the heat, so more scattering can raise them.", "Branches are counted from the lowest at each wavevector.", "The phonons' mesh has 729 wavevectors, and a listed mode's share of the heat is that of all its equivalent wavevectors together. The modes nearest Γ also stand for the longer waves that the mesh misses, so their shares, and those of the lowest frequencies, depend on the mesh.", "Tunnelling between branches is in the conductivity, and is left out of the shares of the heat and of the medians.", "An element's sites are numbered in the order in which the structure lists them.", "The heat capacity and the diffusivity too are the vibrations' alone.", "Wavevectors q are in the reciprocal axes of the conventional cell.", "The remaining notes are on the crystal's structure and ground state.", "The gap in r²SCAN+U may be too narrow, but a U on Mo or W can also open a gap in a crystal that is really a metal.", "r²SCAN+U can choose the wrong magnetic order, or give one to a crystal that really has none.", "With a U, an order of the d orbitals can distort a crystal far more than it really does."], "caution": "The crystal's structure or ground state is in some doubt; see the notes after the results.", "structure": {"cell": {"a": 5.213, "b": 6.393, "c": 6.441, "alpha": 119.61, "beta": 107.75, "gamma": 90.31}, "sites": [["Ca", "2i", 0.1584, 0.7231, 0.4442], ["Mo", "1a", 0, 0, 0], ["Mo", "2i", 0.4926, 0.2627, 0.0075], ["O", "2i", 0.0988, 0.1048, 0.7779], ["O", "2i", 0.0991, 0.6765, 0.7897], ["O", "2i", 0.424, 0.0933, 0.2051], ["O", "2i", 0.438, 0.5913, 0.202]], "relaxed_in": "r²SCAN+U (U = 2.7 eV on Mo)", "starting_structure": "a calculated one from the Alexandria database"}, "values": {"conductivity_W_per_m_K": 3.8, "conductivity_by_axis_W_per_m_K": {"a": 3.5, "b": 4.9, "c": 3.5}, "principal_conductivities_W_per_m_K": [2.9, 3.6, 4.9], "isotopically_pure_conductivity_W_per_m_K": 3.8, "conductivity_in_100_nm_grains_W_per_m_K": 3.1, "conductivity_by_axis_within_one_100_nm_grain_W_per_m_K": {"a": 2.9, "b": 4.0, "c": 2.7}, "frequency_below_which_heat_is_carried_in_100_nm_grains_cm-1": {"50%": 83, "90%": 241}, "percent_of_heat_by_the_lowest_three_branches_in_100_nm_grains": 69, "lattice_thermal_diffusivity_mm2_per_s": 1.3, "isochoric_heat_capacity_MJ_per_m3_K": 2.87, "heat_carriers": {"median_free_path_nm": 14, "median_speed_km_per_s": 3.0, "median_lifetime_ps": 4.2, "percent_of_heat_capacity_that_carries_half_the_heat": 1.1}, "frequency_below_which_heat_is_carried_cm-1": {"50%": 70, "90%": 206}, "percent_of_heat_by_frequency_cm-1": {"0 to 50": 33, "50 to 100": 36, "100 to 150": 14, "150 to 200": 7, "200 to 250": 3, "250 to 300": 2, "300 to 350": 1, "over 350": 4}, "percent_of_heat_by_branch": {"1": 24, "2": 27, "3": 25, "4": 4, "5": 3, "6": 2, "7 to 39": 16}, "modes_that_carry_the_most_heat": [{"branch": 3, "at": "q = (0, 0, 1/9)", "equivalent_wavevectors": 2, "frequency_cm-1": 42, "speed_km_per_s": 5.8, "lifetime_ps": 22, "percent_of_heat": 2.4}, {"branch": 3, "at": "q = (0, 1/9, 0)", "equivalent_wavevectors": 2, "frequency_cm-1": 45, "speed_km_per_s": 6.7, "lifetime_ps": 15, "percent_of_heat": 2.2}, {"branch": 3, "at": "q = (0, 1/9, −1/9)", "equivalent_wavevectors": 2, "frequency_cm-1": 45, "speed_km_per_s": 6.8, "lifetime_ps": 14, "percent_of_heat": 2.2}, {"branch": 2, "at": "q = (0, 1/9, −1/9)", "equivalent_wavevectors": 2, "frequency_cm-1": 23, "speed_km_per_s": 3.6, "lifetime_ps": 42, "percent_of_heat": 1.8}, {"branch": 3, "at": "q = (1/9, 0, 0)", "equivalent_wavevectors": 2, "frequency_cm-1": 47, "speed_km_per_s": 6.1, "lifetime_ps": 11, "percent_of_heat": 1.6}, {"branch": 1, "at": "q = (0, 1/9, 0)", "equivalent_wavevectors": 2, "frequency_cm-1": 21, "speed_km_per_s": 3.5, "lifetime_ps": 30, "percent_of_heat": 1.3}, {"branch": 3, "at": "q = (1/9, −1/9, 0)", "equivalent_wavevectors": 2, "frequency_cm-1": 60, "speed_km_per_s": 6.3, "lifetime_ps": 9.2, "percent_of_heat": 1.2}, {"branch": 2, "at": "q = (0, 1/9, 0)", "equivalent_wavevectors": 2, "frequency_cm-1": 23, "speed_km_per_s": 3.4, "lifetime_ps": 32, "percent_of_heat": 1.2}], "heat_capacity_weighted_anharmonic_linewidth_percent_of_frequency": 3.5, "cubic_forces_at_classical_thermal_displacements_percent_of_harmonic": 23, "four_phonon_percent_of_heat_carrying_phonons_scattering": 7, "tunnelling_percent_of_conductivity": 13}, "ground_state": {"method": "r²SCAN+U", "program": "dft", "energy_above_hull_meV_per_atom": 46, "magnetic_order": "ferrimagnetic"}, "notes_on_the_results": {"notes": ["The direction of the lowest principal value lies 13° from the normal to a and b.", "The conductivity would be 7% higher without four-phonon scattering, and unchanged in the relaxation-time approximation.", "Our own correction for the longest sound waves, which phono3py's mesh samples poorly, gives 11% of the conductivity.", "The grains' walls are taken to scatter every phonon. The conductivity in grains includes 0.49 W/(m K) of tunnelling, which was calculated again with the walls' scattering added to the modes' widths. The values by axis within one grain include tunnelling.", "Tunnelling isn't calculated again for the mean values without four-phonon scattering and with one isotope of each element, but is held at 0.48 W/(m K).", "By the fitted force constants, the lowest optical mode at Γ is 128 cm⁻¹, moving the atoms mostly along b, with 66% of its kinetic energy on Mo (40% on Mo2 and 26% on Mo1), 20% on Ca and 15% on O; and the lowest mode of the waves that double the cell, at q = (0, 0, 1/2), is 59 cm⁻¹, moving the atoms mostly along b, with 74% of its kinetic energy on Mo (60% on Mo2 and 14% on Mo1) and 25% on O. A mode can be low because its atoms are heavy, so these shares needn't show which atom is held most loosely.", "A separate calculation of its harmonic spectrum, by frozen waves, found no imaginary mode at its own wavevectors.", "The remaining notes are on the crystal's structure and ground state.", "The crystal's relaxation began in space group C2/m with 13 atoms in the primitive cell, and didn't keep that symmetry.", "Learned potentials relaxed some other structures of this formula and put them higher, and DFT didn't calculate them, so one may still be lower.", "Against the structure on which the magnetic orders were first compared, the lowest one's relaxation strains the crystal by up to 1.7%.", "A U works against bonds between atoms of Mo or W, and favours moments in their place. In this crystal, atoms of Mo or W have moments, and their polyhedra share edges or faces. Not all such neighbours really bond. But if these do, their moments, their couplings and the gap may be false, and a form with shorter bonds may be more stable. An oxide may also seem much more stable than it is: of 36 with such moments, the U lowered the energy above the hull in 28, and by over 100 meV per atom in 11."]}, "run_times": {"this_property": ["Drawing of randomly displaced supercells: 2 s on 4 vCPUs (Intel Xeon).", "r²SCAN+U single point, 146 runs (spin-polarised): from 11 s (39 atoms, 12 k-points) to 7.4 min (65 atoms, 12 k-points) on 16 vCPUs, summing to 2.0 h.", "PBEsol+U single point, 4 runs (13 atoms, spin-polarised): from 6 s (36 k-points, light settings) to 13 s (64 k-points) on 4 vCPUs (AMD EPYC), summing to 35 s.", "PBEsol+U search for the lowest filling of the orbitals, 2 runs (13 atoms, 3×3×3 k-mesh, spin-polarised, light settings): 6 to 46 s each on 4 vCPUs (AMD EPYC).", "PBEsol+U relaxation, 2 runs (13 atoms, spin-polarised): 10 s (216 k-points, 2 steps) and 27 s (64 k-points, 10 steps) on 16 vCPUs.", "PBEsol+U single point with band energies, 3 runs (13 atoms, 216 k-points, spin-polarised): from 8 s (bands at 36 k-points) to 16 s (bands at 15 k-points) on 16 vCPUs, summing to 39 s.", "PBEsol+U DFPT permittivity and Born charges with their ground state (13 atoms, 96 k-points, further k-points of its own for the field's response, spin-polarised): 2.1 min on 16 vCPUs (Intel Xeon).", "phono3py and FourPhonon, phonon Boltzmann transport with three-phonon scattering and randomly sampled four-phonon processes, after a fit of force constants to given forces (13 atoms, 729 three-phonon q-points): 11 min on 16 vCPUs (AMD EPYC).", "Together these used 35 vCPU-hours."]}}